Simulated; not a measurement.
{"formula": "Ho3YN4", "space_group": "Pm-3m", "property": "refractive index and optical absorption", "method": {"name": "r²SCAN by independent particles, moved to HSE06's gap, without excitons, local fields, phonons or spin–orbit coupling", "program": "our DFT code", "known_error": "We have no test with 4f electrons held in the core, and in our tests on 54 other crystals with direct gaps over 1.2 eV, it missed the refractive index measured below the gap by 3% on average."}, "notes": ["The onsets share the error of HSE06's gap. In our tests on six semiconductors with 4f electrons in the core, HSE06's gap was narrower than the measured one, mostly an edge of absorption, by 0.35 eV on average and by up to 0.6.", "The remaining notes are on the crystal's structure and ground state.", "Ho is calculated as trivalent, with its 4f electrons held in the core, so their moment and levels are left out. Its PAW file is pslibrary's, regenerated with an added f projector that was set by agreement with VASP."], "caution": "Some of these results are doubtful; see the notes after them.", "structure": {"cell": {"a": 4.863}, "sites": [["Ho", "3c", 0, 0.5, 0.5], ["Y", "1a", 0, 0, 0], ["N", "1b", 0.5, 0.5, 0.5], ["N", "3d", 0.5, 0, 0]], "relaxed_in": "r²SCAN", "starting_structure": "a calculated one from the Alexandria database"}, "values": {"refractive_index_at_long_wavelengths": 3.01, "electronic_permittivity": 9.04, "refractive_index_at_589_nm": 2.96, "abbe_number": null, "onset_of_direct_absorption_at_1_per_μm_eV": 1.31, "onset_above_band_gap_eV": 0.36, "onset_of_direct_absorption_at_10_per_μm_eV": 1.46, "direct_absorption_at_589_nm_per_μm": 20, "efficiency_of_an_ideal_solar_cell_0.5_μm_thick_by_direct_absorption_percent": 22.0}, "ground_state": {"method": "r²SCAN", "program": "our DFT code", "energy_above_hull_meV_per_atom": 2, "magnetic_order_without_4f_moments": "none"}, "notes_on_the_results": {"notes": ["Every transition is moved up by 0.49 eV, which makes the least direct gap 0.95 eV, as in HSE06. That is also its band gap.", "The transition across r²SCAN's least direct gap, at Γ, is forbidden or nearly so: its Kane energy 2|p|²/m is under 0.01 eV. The first transition at that point whose mean Kane energy is 1 eV or more lies 0.41 eV higher.", "Direct absorption that is under 1 per μm, but can still matter in a thick piece, begins at the least direct gap of 0.95 eV.", "Up to 8 eV, the mean ε₂, smoothed by 0.1 eV, has a peak of 5.8 at 1.8 eV.", "Light of 589 nm lies above the direct gap, so the index there is the real part of a complex one, which we haven't tested and which can change fast with the wavelength. The index doesn't rise from 656 nm to 486, where it is 3.11 and 2.76, so it has no Abbe number.", "Sunlight (AM1.5G) offers 51.1 mA/cm² above the band gap of 0.95 eV, of which a film 500 nm thick on a mirror, with no reflection at its front, absorbs 36.7. With only the radiative loss of a perfect absorber with that gap, a film's efficiency would be 22.0%. That is as uncertain as the absorption near the edge.", "The shift exceeds the gap that it corrects, so the strength of the absorption near the edge is uncertain. The 4f electrons of Ho are held in the core, so every transition from or to them is missing, and the real crystal can absorb light below these onsets.", "The remaining notes are on the crystal's structure and ground state.", "In r²SCAN, a gap as narrow as this crystal's is often half the real one, or less."]}, "run_times": {"this_property": ["Our DFT code, HSE06 single point (8 atoms, 128 k-points): 12 s on 16 vCPUs (Intel Xeon).", "Our DFT code, r²SCAN single point with independent-particle optics (8 atoms, 7×7×7 k-mesh, 78 bands, k·p interpolation between the k-points): 31 s on 4 vCPUs (Intel Xeon).", "Our DFT code, r²SCAN single point with independent-particle optics (8 atoms, 7×7×7 k-mesh, 1 k-point for the optics, 30 empty bands): 8 s on 4 vCPUs (Intel Xeon).", "Together these used 5.8 vCPU-minutes."]}}